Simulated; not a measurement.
{"formula": "Hf5Fe4Ir", "space_group": "P4/mmm", "property": "magnetocrystalline anisotropy and orbital moments", "method": {"name": "r²SCAN with spin–orbit coupling, in the projected form, by second variation, summed by tetrahedra", "program": "dft", "known_error": "On 20 ferromagnetic metals in our tests, given their measured structures and orders, it had the measured easy direction for 16 and the anisotropy constant within a factor of two for 10, but another order can reverse its sign. r²SCAN has no unique form for spins that can tilt. On 60 random magnets with small cells, in the DFT code but with smearing, older PAW data and coarser k-meshes, the spin–orbit part in its multicollinear form, which we trust less, differed from the projected form's by a median of 21%, and had the other sign for 6. In the projected form, second variation came within 10% of self-consistent runs for 56 of the 58 of those that had both."}, "notes": ["Spin–orbit coupling is added to the collinear state by second variation. In r²SCAN the spin moments within atomic spheres are Fe1 ±1.20, Fe2 ±1.27, Ir ±0.22 μB.", "With so heavy an element, second variation can be a third off a self-consistent result.", "The anisotropy is for 0 K, and includes the dipolar energy. We haven't tested the orbital moments against measurements.", "The remaining notes are on the crystal's structure and ground state.", "r²SCAN puts the magnetic metals Cr, Fe and Co too low in energy beside many of their compounds, so one that has been made can seem unstable, most of all where that element is among its competing phases.", "r²SCAN can give a metal moments that are too large, or that the real one lacks, and can choose the wrong order."], "caution": "The crystal's structure or ground state is in some doubt; see the notes after the results.", "values": {"anisotropy_constant_MJ_per_m3": 0.55, "anisotropy_energy_meV_per_magnetic_atom": 0.14, "easy_axis": "b", "hard_axis": "c", "direction_is_clear_of_the_k_point_error": true, "orbital_moments_μB": {"spins along b": {"Fe1": 0.014, "Fe2": 0.013, "Ir": 0.045}, "spins along a": {"Fe1": 0.01, "Fe2": 0.008, "Ir": 0.029}}}, "structure": {"cell": {"a": 3.154, "c": 15.979}, "sites": [["Hf", "1a", 0, 0, 0], ["Hf", "2g", 0, 0, 0.1961], ["Hf", "2g", 0, 0, 0.3924], ["Fe", "2h", 0.5, 0.5, 0.0989], ["Fe", "2h", 0.5, 0.5, 0.2983], ["Ir", "1d", 0.5, 0.5, 0.5]], "relaxed_in": "r²SCAN", "starting_structure": "a calculated one from the Alexandria database"}, "ground_state": {"method": "r²SCAN", "program": "dft", "energy_above_hull_meV_per_atom": 77, "magnetic_order": "antiferromagnetic"}, "notes_on_the_results": {"notes": ["In the calculated order, spins are opposed in half of the Fe2–Fe2 pairs at 3.15 Å and in 2/5 of the Fe1–Fe1 pairs at 3.16 Å. An element's sites are numbered as they come in the structure. The real crystal's pattern can be another.", "The easiest direction is b. Spins along a cost 0.135 meV per magnetic atom more, and along c, the hardest, 0.225. The barrier between the first two is K = 0.55 MJ/m³, to within about 0.02 from the k-points and how they are summed. The order has less symmetry than the crystal, and this is for the domain whose spins are reversed by the shortest step along b and kept by that along a.", "In meV per magnetic atom, the energy along a less that along b is made of +0.151 from spin–orbit coupling in second variation with smearing, −0.005 from removing the smearing and −0.011 from the dipolar fields between the atoms (without a sample's shape). Half the change in each element's spin–orbit energy is Hf +0.159, Fe +0.059, Ir −0.068. That splits what two elements cause together equally between them, and would add up to the first part if second order were exact.", "Orbital moments are means over a site's atoms, projected on orthogonalised (Löwdin) atomic orbitals, in second variation, and positive where parallel to the atom's spin.", "The dipolar part is summed over the spin density of the run without spin–orbit coupling. It leaves out each atom's field on itself, taking an atom to be all the points that lie nearest to it. With touching spheres as the atoms, it would be −0.010 meV per magnetic atom, in place of −0.011.", "In its projected form, r²SCAN sees the spin density only along the direction that is being tested, so a tilt of the spins away from that direction has no exchange field.", "The finest k-mesh has 3,240 points. The directions' energies are summed on it by tetrahedra, which have no smearing but converge more slowly with the k-mesh. The density, the spin and orbital moments and the elements' shares have a Gaussian smearing of 0.1 eV. The PAW data and the cutoff, of 627 eV, are the defaults of the DFT code.", "The remaining notes are on the crystal's structure and ground state.", "In its magnetic order, a distortion strains the crystal by up to 0.8%, which is averaged out in the structure that is given."]}, "run_times": {"this_property": ["r²SCAN single point (20 atoms, 120 k-points, spin-polarised): 3.9 min on 16 vCPUs (Intel Xeon).", "NumPy and SciPy, dipolar sum over the spin density: 14 s on 16 vCPUs (Intel Xeon).", "r²SCAN single point with force-theorem magnetic anisotropy, continued from the converged state, 2 runs (20 atoms, 120 k-points, spin-polarised): 32 min (960-point k-mesh for the non-self-consistent bands) and 49 min (3,240-point k-mesh for the non-self-consistent bands) on 16 vCPUs (Intel Xeon).", "Together these used 23 vCPU-hours."]}}